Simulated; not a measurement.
{"material": "amorphous SiO₂/largely crystalline HfO₂ with an oxide layer of 75% Po and 25% In", "family": "dipole layers between amorphous silica and largely crystalline hafnia", "design": {"dopant": "Po", "codopant": "In", "share": 25}, "added_cations_1e14_per_cm2": {"In": 1.81, "Po": 5.44}, "method": "Learned potentials made this structure. NEP89 quenched the two films, and PET-MAD relaxed them, and then, with every mass set to 25 u, melted the middle of the stack at 5000 K, held it at 3200 K for 4.5 ps, cooled it to 1400 K in 9 ps and then to 100 K, and relaxed it. r²SCAN at 500 eV (PAW, Γ point, dipole correction) then relaxed it for up to 12 steps, towards 0.12 eV/Å. Atoms tagged 0 stayed where the potentials put them, and those tagged 2 moved as one body. The undoped stacks' and crystalline oxides' values were calculated beforehand in the DFT code, with the same PAW files. A threshold shift is the vacuum step of a blank, which is the same stack with a layer of HfO₂, less this stack's.", "check_against_measurements": "This method missed its check: for six elements, differences between mean shifts were 0.32 V off, where 0.25 was allowed and predicting no change gives 0.44. That supports a large change's direction, and not its size. The other quantities are unchecked. No measured shift was compared for In. No measured shift was compared for Po.", "limits": "There is no silicon channel, gate metal or fixed charge, and the layer was put at the interface by hand. The potentials have no explicit long-range electrostatics. PET-MAD's energies favour large dipoles more than r²SCAN's do, so it probably exaggerates differences between layers. The slab's free faces can set its gap. The melt's height is fixed by an assumed volume for each oxide, which the added thickness mostly repeats.", "note": "This is one small glass. Its step scatters from glass to glass by 0.6 to 1.2 V, depending on the layer, so only the mean of many is a prediction. A state's shares are as the DFT code divides it among the atoms, and another division would give other shares.", "zero_of_the_shifts": "The blank only adds HfO₂ to HfO₂, which should shift nothing, yet its vacuum step lies 0.26 ± 0.05 V from that of the stack with no layer, for an unknown cause. So the zero of these shifts is unsure by about that much, and those from the blank were mostly more negative than the measured ones.", "threshold_shift_of_all_cells_V": {"mean": -0.716, "standard_error": 0.068, "cells": 125, "mean_from_the_stack_with_no_layer": -0.455}, "r2SCAN": {"vacuum_step_hafnia_less_silica_eV": -0.521, "slab_gap_eV": 3.168, "highest_filled_state_shares": {"O": 0.94, "Si": 0.0, "Hf": 0.04, "Po": 0.02, "In": 0.0}, "lowest_empty_state_shares": {"O": 0.47, "Si": 0.04, "Hf": 0.0, "Po": 0.47, "In": 0.01}, "threshold_shift_V": -0.848, "largest_force_left_eV_per_angstrom": 0.225, "dopants": {"In": {"effective_coordination_number": 5.89, "oxygen_bond_angstrom": 2.194, "share_of_its_oxygens_on_Si": 0.42, "share_of_its_oxygens_on_Hf": 0.5}, "Po": {"effective_coordination_number": 3.9, "oxygen_bond_angstrom": 2.097, "share_of_its_oxygens_on_Si": 0.5, "share_of_its_oxygens_on_Hf": 0.42}}, "Si_O_Si_bridges": 40, "oxygens_on_one_Si": 16, "O_O_bonds": 0}, "structure_from_the_learned_potentials": {"cell_angstrom": [10.5, 10.5, 29.0], "elements": "O O Si O O O O Si Si O O Si O O O Si O O Si Si Si O O Si O O O Si O O Si Si O O O O O Si Si O O O Si Si O O Si O O Si O O O O O O O O O Si O Si Si O O O O Si Si O O Si Hf O O O Hf Hf O O O Hf O Hf O Hf Hf O O Hf Hf O O O O Hf O O O O Hf Hf O Hf Hf O O O O O O O O O Hf Hf Hf Hf O O O O O Hf O O Hf O O O O Hf O O O Hf Hf O O O Hf O O O O O Po O O O Po Po O Po O O O O O Po O Po In O O In O", "tags": "10001011101011000110110111110011001110110101000100010101111001010000100011221212111121222222212221121212211211221112122212211111111212221122122111111111111111111111111", "positions_angstrom": [[7.903, 0.153, 10.472], [0.514, 7.755, 7.864], [7.578, 5.099, 5.903], [5.448, 2.96, 7.257], [9.899, 1.412, 11.204], [6.96, 9.418, 5.686], [9.156, 6.876, 12.785], [8.629, 0.576, 11.868], [2.558, 0.604, 9.263], [1.35, 4.02, 5.318], [10.234, 8.921, 15.028], [0.034, 3.964, 6.303], [1.25, 1.576, 9.288], [1.708, 9.322, 12.876], [3.249, 5.728, 5.549], [6.077, 6.374, 8.156], [7.47, 6.648, 5.329], [9.752, 6.217, 9.536], [10.183, 1.725, 9.646], [3.808, 7.034, 6.313], [5.096, 3.067, 11.034], [9.383, 9.962, 12.787], [5.039, 7.69, 5.484], [5.689, 8.865, 11.792], [1.288, 6.381, 11.99], [5.676, 9.528, 10.269], [5.921, 1.773, 10.405], [5.384, 5.908, 11.106], [6.71, 7.757, 7.59], [0.316, 5.029, 7.494], [6.489, 0.358, 9.707], [2.827, 9.416, 11.769], [4.504, 6.445, 7.687], [2.979, 3.756, 7.39], [1.777, 10.236, 15.917], [2.843, 0.223, 10.799], [9.182, 4.342, 15.852], [4.164, 3.02, 8.214], [10.478, 5.971, 12.882], [5.424, 2.46, 19.39], [4.05, 3.232, 5.066], [1.884, 6.046, 9.401], [5.555, 2.891, 5.651], [3.207, 7.25, 16.776], [9.461, 0.794, 8.497], [3.743, 1.508, 8.622], [9.966, 0.881, 6.967], [4.298, 9.328, 12.48], [0.534, 10.145, 6.655], [2.902, 4.169, 5.798], [2.411, 9.718, 8.394], [6.17, 6.176, 9.715], [6.595, 4.036, 5.138], [4.202, 2.801, 12.34], [0.008, 2.388, 6.691], [2.007, 3.471, 14.842], [6.96, 1.933, 15.732], [3.773, 5.816, 11.203], [2.736, 8.157, 10.729], [0.559, 6.25, 8.505], [9.084, 4.483, 5.737], [3.3, 10.247, 16.48], [1.488, 8.949, 7.308], [6.0, 4.439, 11.53], [8.576, 0.774, 6.157], [6.12, 1.372, 5.476], [6.996, 5.216, 7.438], [7.029, 0.372, 6.412], [2.384, 6.602, 10.847], [2.605, 8.134, 6.422], [6.599, 0.377, 8.036], [6.583, 7.89, 5.965], [1.586, 1.833, 18.498], [0.211, 8.494, 19.377], [6.607, 5.528, 23.926], [1.688, 0.28, 22.12], [3.739, 3.761, 19.659], [2.799, 9.027, 22.402], [2.944, 8.87, 20.262], [9.465, 3.779, 21.922], [3.899, 6.931, 18.232], [5.331, 2.257, 17.158], [3.091, 5.752, 20.315], [10.276, 4.051, 19.965], [4.165, 2.03, 23.89], [1.815, 7.328, 19.507], [0.213, 0.277, 23.507], [4.218, 0.281, 21.926], [9.414, 2.03, 23.881], [2.802, 2.03, 22.411], [8.049, 5.528, 22.398], [9.412, 5.533, 23.877], [6.609, 9.023, 23.926], [0.15, 1.992, 19.958], [1.356, 2.028, 23.934], [5.464, 0.275, 23.511], [4.216, 3.777, 21.927], [9.53, 1.03, 15.34], [4.321, 0.801, 15.806], [6.935, 3.776, 22.119], [5.013, 6.968, 19.889], [5.462, 7.275, 23.504], [0.493, 2.69, 16.929], [5.463, 3.776, 23.512], [8.051, 2.027, 22.404], [7.176, 9.727, 15.255], [6.953, 6.894, 18.535], [1.686, 3.778, 22.121], [6.684, 3.909, 17.503], [3.014, 0.159, 18.078], [9.463, 7.277, 21.915], [6.935, 0.277, 22.117], [9.509, 6.518, 17.744], [0.328, 6.013, 20.019], [8.868, 2.31, 16.619], [0.21, 3.778, 23.51], [7.985, 5.6, 17.022], [2.799, 5.53, 22.404], [1.355, 5.531, 23.928], [9.467, 0.282, 21.919], [5.514, 8.906, 19.718], [4.213, 7.276, 21.92], [6.608, 2.024, 23.93], [4.429, 0.083, 19.637], [8.973, 3.883, 18.46], [8.626, 9.063, 17.869], [9.211, 0.422, 19.591], [8.061, 2.096, 20.397], [1.639, 3.867, 19.141], [7.728, 1.541, 12.831], [7.483, 7.172, 15.811], [0.21, 7.278, 23.502], [8.305, 9.112, 20.351], [1.682, 7.278, 22.11], [4.165, 9.026, 23.877], [8.049, 9.027, 22.396], [7.104, 3.681, 19.531], [5.511, 5.002, 19.856], [6.933, 7.277, 22.109], [1.357, 9.025, 23.926], [9.064, 7.315, 19.616], [9.414, 9.029, 23.872], [4.164, 5.531, 23.882], [3.514, 2.957, 17.763], [8.246, 5.386, 20.336], [0.518, 5.736, 14.362], [6.744, 8.764, 17.234], [4.948, 3.415, 15.272], [4.436, 3.714, 9.657], [3.221, 6.033, 15.741], [0.51, 0.133, 14.145], [0.814, 4.648, 16.126], [0.245, 0.305, 18.214], [6.276, 0.754, 14.198], [10.042, 4.526, 12.108], [3.855, 8.692, 16.305], [5.823, 7.227, 11.924], [2.998, 1.868, 20.233], [8.208, 1.258, 18.096], [8.804, 4.737, 10.54], [5.602, 0.382, 18.022], [3.713, 4.317, 14.109], [0.146, 9.045, 17.104], [6.873, 9.395, 12.741], [1.695, 7.544, 17.391], [8.392, 8.355, 14.049], [9.664, 3.276, 9.412]]}, "structure_after_r2SCAN": {"cell_angstrom": [10.5, 10.5, 29.0], "elements": "O O Si O O O O Si Si O O Si O O O Si O O Si Si Si O O Si O O O Si O O Si Si O O O O O Si Si O O O Si Si O O Si O O Si O O O O O O O O O Si O Si Si O O O O Si Si O O Si Hf O O O Hf Hf O O O Hf O Hf O Hf Hf O O Hf Hf O O O O Hf O O O O Hf Hf O Hf Hf O O O O O O O O O Hf Hf Hf Hf O O O O O Hf O O Hf O O O O Hf O O O Hf Hf O O O Hf O O O O O Po O O O Po Po O Po O O O O O Po O Po In O O In O", "tags": "10001011101011000110110111110011001110110101000100010101111001010000100011221212111121222222212221121212211211221112122212211111111212221122122111111111111111111111111", "positions_angstrom": [[8.003, 0.006, 10.372], [0.514, 7.755, 7.864], [7.578, 5.099, 5.903], [5.448, 2.96, 7.257], [10.058, 1.236, 11.146], [6.96, 9.418, 5.686], [9.33, 6.577, 12.56], [8.79, 0.377, 11.743], [2.564, 0.604, 9.248], [1.35, 4.02, 5.318], [10.434, 8.698, 14.787], [0.034, 3.964, 6.303], [1.284, 1.598, 9.227], [1.876, 9.076, 12.71], [3.249, 5.728, 5.549], [6.077, 6.374, 8.156], [7.47, 6.648, 5.329], [9.82, 6.182, 9.586], [10.22, 1.729, 9.623], [3.808, 7.034, 6.313], [5.197, 2.956, 10.987], [9.546, 9.711, 12.585], [5.039, 7.69, 5.484], [5.803, 8.732, 11.708], [1.478, 6.42, 11.886], [5.773, 9.399, 10.19], [6.01, 1.655, 10.388], [5.45, 5.788, 11.064], [6.71, 7.757, 7.59], [0.316, 5.029, 7.494], [6.568, 0.257, 9.68], [3.007, 9.318, 11.651], [4.504, 6.445, 7.687], [2.979, 3.756, 7.39], [2.077, 10.031, 15.581], [2.882, 0.178, 10.766], [9.503, 4.174, 15.528], [4.164, 3.02, 8.214], [10.772, 5.854, 12.81], [5.791, 2.241, 18.985], [4.05, 3.232, 5.066], [1.954, 6.053, 9.296], [5.555, 2.891, 5.651], [3.605, 7.079, 16.474], [9.461, 0.794, 8.497], [3.743, 1.508, 8.622], [9.966, 0.881, 6.967], [4.465, 9.333, 12.403], [0.534, 10.145, 6.655], [2.902, 4.169, 5.798], [2.411, 9.718, 8.394], [6.234, 6.125, 9.699], [6.595, 4.036, 5.138], [4.298, 2.654, 12.268], [0.008, 2.388, 6.691], [2.213, 3.428, 14.558], [7.224, 1.783, 15.429], [3.847, 5.659, 11.094], [3.065, 8.074, 10.586], [0.559, 6.25, 8.505], [9.084, 4.483, 5.737], [3.587, 10.062, 16.147], [1.488, 8.949, 7.308], [6.084, 4.335, 11.504], [8.576, 0.774, 6.157], [6.12, 1.372, 5.476], [6.996, 5.216, 7.438], [7.029, 0.372, 6.412], [2.545, 6.56, 10.718], [2.605, 8.134, 6.422], [6.599, 0.377, 8.036], [6.583, 7.89, 5.965], [1.91, 1.608, 18.126], [0.584, 8.243, 19.036], [7.016, 5.278, 23.576], [2.097, 0.03, 21.77], [4.093, 3.52, 19.331], [3.208, 8.777, 22.052], [3.354, 8.691, 19.904], [9.874, 3.528, 21.571], [4.331, 6.757, 17.904], [5.653, 2.113, 16.834], [3.485, 5.52, 19.948], [10.649, 3.803, 19.641], [4.574, 1.78, 23.54], [2.195, 7.092, 19.2], [0.622, 0.026, 23.157], [4.627, 0.031, 21.576], [9.823, 1.78, 23.531], [3.211, 1.78, 22.06], [8.458, 5.277, 22.048], [9.821, 5.282, 23.527], [7.018, 8.773, 23.576], [0.515, 1.747, 19.598], [1.765, 1.778, 23.584], [5.873, 0.024, 23.161], [4.625, 3.527, 21.576], [9.761, 0.859, 15.037], [4.606, 0.635, 15.51], [7.344, 3.525, 21.769], [5.459, 6.693, 19.556], [5.871, 7.025, 23.154], [0.798, 2.48, 16.604], [5.872, 3.526, 23.162], [8.46, 1.777, 22.054], [7.351, 9.574, 15.092], [7.339, 6.671, 18.265], [2.094, 3.528, 21.77], [7.062, 3.729, 17.154], [3.358, -0.034, 17.746], [9.872, 7.026, 21.565], [7.344, 0.026, 21.766], [9.855, 6.414, 17.317], [0.702, 5.776, 19.612], [9.139, 2.16, 16.316], [0.619, 3.528, 23.159], [8.255, 5.501, 16.651], [3.208, 5.279, 22.054], [1.764, 5.28, 23.578], [9.876, 0.031, 21.569], [5.916, 8.684, 19.29], [4.622, 7.025, 21.57], [7.017, 1.774, 23.58], [4.7, -0.178, 19.347], [9.374, 3.663, 18.115], [8.898, 8.967, 17.595], [9.563, 0.187, 19.227], [8.451, 1.868, 20.052], [1.999, 3.63, 18.803], [7.933, 1.361, 12.7], [7.739, 6.858, 15.353], [0.619, 7.027, 23.151], [8.677, 8.857, 20.015], [2.091, 7.028, 21.759], [4.574, 8.776, 23.526], [8.458, 8.776, 22.046], [7.503, 3.44, 19.173], [5.891, 4.742, 19.509], [7.342, 7.027, 21.759], [1.766, 8.774, 23.576], [9.418, 7.064, 19.281], [9.823, 8.778, 23.522], [4.572, 5.28, 23.532], [3.829, 2.761, 17.428], [8.646, 5.13, 19.985], [0.782, 5.789, 14.306], [6.969, 8.764, 17.138], [5.196, 3.276, 15.052], [4.544, 3.66, 9.641], [3.663, 5.887, 15.429], [0.687, -0.094, 13.913], [1.041, 4.485, 15.949], [0.58, 0.056, 17.847], [6.479, 0.568, 13.999], [10.47, 4.376, 12.048], [4.207, 8.537, 16.002], [5.829, 7.1, 11.917], [3.386, 1.61, 19.882], [8.503, 1.084, 17.779], [9.002, 4.766, 10.758], [5.958, 0.107, 17.682], [3.962, 4.227, 13.934], [0.431, 8.728, 16.825], [7.051, 9.201, 12.585], [2.086, 7.306, 17.08], [8.546, 8.14, 13.858], [9.627, 3.252, 9.528]]}, "run_times": ["melt and quench of 2 cells with the learned potential PET-MAD, 64 runs (167 atoms): 2,156 to 4,934 s each on 4 vCPUs (AMD EPYC, Intel Xeon).", "r²SCAN relaxation, 125 runs (167 atoms): 555 to 2,486 s each on 16 vCPUs (AMD EPYC, Intel Xeon).", "HSE06 single point, 4 runs (167 atoms): 668 to 1,699 s each on 16 vCPUs (AMD EPYC, Intel Xeon)."]}